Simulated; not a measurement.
{"formula": "ZrTiCo2Sb2", "space_group": "Pm", "property": "electric field gradients and quadrupole couplings", "method": {"name": "r²SCAN", "program": "dft", "known_error": "In our tests on 74 crystals, 83 quadrupole couplings of various elements lay typically 10% from the measured ones, and within 25% four times in five, though small ones can be far off."}, "notes": ["The gradients are for atoms at rest. Vzz is the tensor's principal value of largest size. A coupling is the size of eQVzz/h, for the isotope's tabulated quadrupole moment Q (Stone, IAEA, INDC(NDS)-0833, 2021). A site's number counts its element's sites in the structure's order.", "Spin–orbit coupling is left out, which can move the gradients at and beside Sb. In our tests it moved some heavy elements' by next to nothing, and Bi's in Bi₂Se₃ by over half.", "The remaining notes are on the crystal's structure and ground state.", "r²SCAN puts the magnetic metals Cr, Fe and Co too low in energy beside many of their compounds, so one that has been made can seem unstable, most of all where that element is among its competing phases."], "caution": "Some of these results are doubtful; see the notes after them.", "structure": {"cell": {"a": 8.437, "b": 4.217, "c": 12.649, "beta": 109.44}, "sites": [["Zr", "1a", 0, 0, 0], ["Zr", "1a", 0.2504, 0, 0.5011], ["Zr", "1a", 0.501, 0, 0.0018], ["Zr", "1b", 0.3755, 0.5, 0.2513], ["Ti", "1a", 0.7531, 0, 0.5036], ["Ti", "1b", 0.1244, 0.5, 0.75], ["Ti", "1b", 0.6268, 0.5, 0.7515], ["Ti", "1b", 0.8774, 0.5, 0.2538], ["Co", "1a", 0.06, 0, 0.6284], ["Co", "1a", 0.3136, 0, 0.1259], ["Co", "1a", 0.569, 0, 0.628], ["Co", "1a", 0.8143, 0, 0.1306], ["Co", "1b", 0.1811, 0.5, 0.3751], ["Co", "1b", 0.4369, 0.5, 0.8709], ["Co", "1b", 0.695, 0.5, 0.3806], ["Co", "1b", 0.9343, 0.5, 0.8706], ["Sb", "1a", 0.12, 0, 0.2513], ["Sb", "1a", 0.3756, 0, 0.75], ["Sb", "1a", 0.6344, 0, 0.2569], ["Sb", "1a", 0.8742, 0, 0.7485], ["Sb", "1b", 0.2483, 0.5, 0.9961], ["Sb", "1b", 0.5089, 0.5, 0.505], ["Sb", "1b", 0.7507, 0.5, 0.0016], ["Sb", "1b", 0.9969, 0.5, 0.5039]], "relaxed_in": "r²SCAN", "starting_structure": "a calculated one from the Open Quantum Materials Database"}, "values": {"sites": {"Zr1": {"Vzz_1e21_V_per_m2": -0.63, "asymmetry": 0.25, "isotope": "91Zr", "quadrupole_coupling_size_MHz": 2.7, "highest_NQR_line_MHz": 0.8}, "Zr2": {"Vzz_1e21_V_per_m2": -1.19, "asymmetry": 0.04, "isotope": "91Zr", "quadrupole_coupling_size_MHz": 5.05, "highest_NQR_line_MHz": 1.51}, "Zr3": {"Vzz_1e21_V_per_m2": 0.38, "asymmetry": 0.69, "isotope": "91Zr", "quadrupole_coupling_size_MHz": 1.62, "highest_NQR_line_MHz": 0.45}, "Zr4": {"Vzz_1e21_V_per_m2": 0.63, "asymmetry": 0.17, "isotope": "91Zr", "quadrupole_coupling_size_MHz": 2.69, "highest_NQR_line_MHz": 0.804}, "Ti1": {"Vzz_1e21_V_per_m2": -0.3, "asymmetry": 0.4, "isotope": "49Ti", "quadrupole_coupling_size_MHz": 1.81, "highest_NQR_line_MHz": 0.382}, "Ti2": {"Vzz_1e21_V_per_m2": 0.189, "asymmetry": 0.17, "isotope": "49Ti", "quadrupole_coupling_size_MHz": 1.13, "highest_NQR_line_MHz": 0.241}, "Ti3": {"Vzz_1e21_V_per_m2": -0.44, "asymmetry": 0.82, "isotope": "49Ti", "quadrupole_coupling_size_MHz": 2.6, "highest_NQR_line_MHz": 0.517}, "Ti4": {"Vzz_1e21_V_per_m2": 0.49, "asymmetry": 0.08, "isotope": "49Ti", "quadrupole_coupling_size_MHz": 2.91, "highest_NQR_line_MHz": 0.623}, "Co1": {"Vzz_1e21_V_per_m2": -1.7, "asymmetry": 0.1, "isotope": "59Co", "quadrupole_coupling_size_MHz": 17.3, "highest_NQR_line_MHz": 3.7}, "Co2": {"Vzz_1e21_V_per_m2": -0.28, "asymmetry": 0.08, "isotope": "59Co", "quadrupole_coupling_size_MHz": 2.85, "highest_NQR_line_MHz": 0.61}, "Co3": {"Vzz_1e21_V_per_m2": -1.67, "asymmetry": 0.22, "isotope": "59Co", "quadrupole_coupling_size_MHz": 17.0, "highest_NQR_line_MHz": 3.62}, "Co4": {"Vzz_1e21_V_per_m2": -2.07, "asymmetry": 0.66, "isotope": "59Co", "quadrupole_coupling_size_MHz": 21.0, "highest_NQR_line_MHz": 4.3}, "Co5": {"Vzz_1e21_V_per_m2": 2.03, "asymmetry": 0.03, "isotope": "59Co", "quadrupole_coupling_size_MHz": 20.7, "highest_NQR_line_MHz": 4.43}, "Co6": {"Vzz_1e21_V_per_m2": 2.03, "asymmetry": 0.97, "isotope": "59Co", "quadrupole_coupling_size_MHz": 20.6, "highest_NQR_line_MHz": 3.97}, "Co7": {"Vzz_1e21_V_per_m2": -1.58, "asymmetry": 0.01, "isotope": "59Co", "quadrupole_coupling_size_MHz": 16.0, "highest_NQR_line_MHz": 3.44}, "Co8": {"Vzz_1e21_V_per_m2": -2.14, "asymmetry": 0.86, "isotope": "59Co", "quadrupole_coupling_size_MHz": 21.7, "highest_NQR_line_MHz": 4.28}, "Sb1": {"Vzz_1e21_V_per_m2": -3.94, "asymmetry": 0.28, "Vzz_axis": "at 27° to its shortest bond (to Co)", "isotope": "121Sb", "quadrupole_coupling_size_MHz": 51.8, "highest_NQR_line_MHz": 15.3}, "Sb2": {"Vzz_1e21_V_per_m2": -4.98, "asymmetry": 0.56, "Vzz_axis": "at 56° to its shortest bond (to Co)", "isotope": "121Sb", "quadrupole_coupling_size_MHz": 65.4, "highest_NQR_line_MHz": 18.6}, "Sb3": {"Vzz_1e21_V_per_m2": 3.41, "asymmetry": 0.43, "Vzz_axis": "towards a neighbouring Co", "isotope": "121Sb", "quadrupole_coupling_size_MHz": 44.7, "highest_NQR_line_MHz": 13.0}, "Sb4": {"Vzz_1e21_V_per_m2": 3.21, "asymmetry": 0.82, "Vzz_axis": "along b", "isotope": "121Sb", "quadrupole_coupling_size_MHz": 42.2, "highest_NQR_line_MHz": 11.5}, "Sb5": {"Vzz_1e21_V_per_m2": 2.89, "asymmetry": 0.53, "Vzz_axis": "at 54° to its shortest bond (to Co)", "isotope": "121Sb", "quadrupole_coupling_size_MHz": 37.9, "highest_NQR_line_MHz": 10.8}, "Sb6": {"Vzz_1e21_V_per_m2": 4.28, "asymmetry": 0.02, "Vzz_axis": "towards a neighbouring Co", "isotope": "121Sb", "quadrupole_coupling_size_MHz": 56.1, "highest_NQR_line_MHz": 16.8}, "Sb7": {"Vzz_1e21_V_per_m2": 5.38, "asymmetry": 0.07, "Vzz_axis": "at 54° to its shortest bond (to Co)", "isotope": "121Sb", "quadrupole_coupling_size_MHz": 70.7, "highest_NQR_line_MHz": 21.2}, "Sb8": {"Vzz_1e21_V_per_m2": -3.23, "asymmetry": 0.94, "Vzz_axis": "towards a neighbouring Co", "isotope": "121Sb", "quadrupole_coupling_size_MHz": 42.5, "highest_NQR_line_MHz": 11.3}}}, "ground_state": {"method": "r²SCAN", "program": "dft", "energy_above_hull_meV_per_atom": 14, "magnetic_order": "none"}, "notes_on_the_results": {"notes": ["By Löwdin's projections, Sb2's p orbital along the axis of Vzz holds 1.27 electrons, and the two across it 1.28 each on average; Sb6's p orbital along the axis of Vzz holds 1.26 electrons, and the two across it 1.28 each on average; Sb7's p orbital along the axis of Vzz holds 1.27 electrons, and the two across it 1.26 each on average. These counts move charge from anions to cations, so they compare only between sites with like neighbours, and to about 0.03 electron. In our tests an imbalance of under 0.2 electron followed the gradient poorly.", "Where the asymmetry is near 1, Vzz's sign and axis say little.", "The remaining notes are on the crystal's structure and ground state.", "Without spin–orbit coupling, a narrow gap in r²SCAN of a compound of Sb, Te, Hg or Tl can be too wide as well as too narrow."]}, "run_times": {"this_property": ["r²SCAN single point with electric field gradients (24 atoms, 100 k-points): 53 s on 16 vCPUs (AMD EPYC).", "r²SCAN single point (24 atoms, 100 k-points): 67 s on 16 vCPUs (Intel Xeon).", "Together these used 32 vCPU-minutes."]}}